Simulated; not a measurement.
{"formula": "Hf2ON2", "space_group": "P1", "property": "point defect", "of": {"defect": "interstitial H"}, "method": {"name": "r²SCAN supercell at one k-point, searched from several starting structures in PBEsol, corrected for its size, and set against HSE06's band edges", "program": "VASP 6.6.1, with our DFT code for the band edges and the permittivity, and pydefect 0.10.1 for the correction", "known_error": "Hydrogen's levels were 0.07 eV from measured ones on average in eight semiconductors, though in wide gaps it came out deep where a shallow state is also seen; formation energies were 0.5 eV off for Schottky and Frenkel pairs, nearly all in halides, and a like calculation of neutral oxygen vacancies was 0.8 eV off."}, "notes": ["Charges from +1 to −1 were calculated, in a supercell of 80 atoms whose images lie 10.0 Å apart. There, at one mean-value k-point, away from Γ, VASP relaxed 13 defect structures with PBEsol, and then, with r²SCAN, the best at each charge that the defect held. A relaxation stops, often at its first step in the second functional, once it is predicted to gain under 4 meV more in the first or 8 meV in the second, and that gain is counted. One that runs out of steps may have up to 50 meV left. The size correction (after Kumagai and Oba) uses a static permittivity of 24 to 26 by axis.", "Only its likeliest places were calculated, so a lower one may have been missed. Only the nearest neighbours are listed, so longer bonds may be left out. HSE06 often makes so wide a gap too narrow, by a few tenths of an eV or, in the widest, by over 2 eV, so levels may lie further from one edge or both than is given, and one just inside the true gap may be missed. The edges' error also passes into the formation energies of charged states, and of those with a shallow or localised carrier.", "The remaining notes are on the crystal's structure and ground state.", "The gap in r²SCAN is typically 20 to 30% too narrow, by our tests."], "caution": "The crystal's structure or ground state is in some doubt; see the notes after the results.", "structure": {"cell": {"a": 8.684, "b": 8.703, "c": 8.708, "alpha": 109.33, "beta": 109.51, "gamma": 109.39}, "sites": [["Hf", "1a", 0, 0, 0], ["Hf", "1a", 0.0101, 0.5, 0.5016], ["Hf", "1a", 0.036, 0.2511, 0.7815], ["Hf", "1a", 0.2265, 0.4716, 0.2614], ["Hf", "1a", 0.2621, 0.2144, 0.4668], ["Hf", "1a", 0.2725, 0.7152, 0.9689], ["Hf", "1a", 0.3003, 0.0375, 0.7523], ["Hf", "1a", 0.4831, 0.7432, 0.7117], ["Hf", "1a", 0.5101, 0.001, 0.4894], ["Hf", "1a", 0.5303, 0.5073, 0.0077], ["Hf", "1a", 0.5488, 0.2533, 0.2856], ["Hf", "1a", 0.7275, 0.9585, 0.2493], ["Hf", "1a", 0.7551, 0.7825, 0.5299], ["Hf", "1a", 0.7696, 0.2968, 0.0369], ["Hf", "1a", 0.7929, 0.5306, 0.7409], ["Hf", "1a", 0.9803, 0.7546, 0.2206], ["O", "1a", 0.0552, 0.9895, 0.766], ["O", "1a", 0.0639, 0.7807, 0.0134], ["O", "1a", 0.2375, 0.7772, 0.7392], ["O", "1a", 0.2675, 0.2704, 0.7287], ["O", "1a", 0.2849, 0.238, 0.2262], ["O", "1a", 0.2885, 0.5127, 0.0482], ["O", "1a", 0.5558, 0.0291, 0.7769], ["O", "1a", 0.7884, 0.2304, 0.2672], ["N", "1a", 0.0089, 0.4627, 0.7349], ["N", "1a", 0.024, 0.5448, 0.2754], ["N", "1a", 0.2409, 0.9575, 0.475], ["N", "1a", 0.2532, 0.4657, 0.5156], ["N", "1a", 0.4645, 0.9669, 0.2257], ["N", "1a", 0.4765, 0.727, 0.45], ["N", "1a", 0.5003, 0.2602, 0.0321], ["N", "1a", 0.5177, 0.7343, 0.9622], ["N", "1a", 0.5436, 0.2743, 0.5446], ["N", "1a", 0.7433, 0.4907, 0.9544], ["N", "1a", 0.7447, 0.7663, 0.7746], ["N", "1a", 0.7518, 0.7271, 0.2706], ["N", "1a", 0.7752, 0.5336, 0.4843], ["N", "1a", 0.7886, 0.047, 0.5361], ["N", "1a", 0.9653, 0.2254, 0.984], ["N", "1a", 0.9786, 0.0157, 0.2351]], "relaxed_in": "r²SCAN", "starting_structure": "a calculated one from the Materials Project"}, "values": {"host_band_gap_eV": 3.16, "stable_charges": [1, -1], "transition_levels": [{"charges": "+1/-1", "above_valence_band_eV": 2.24, "below_conduction_band_eV": 0.92}], "formation_energy_with_fermi_level_at_valence_band_top_eV": {"+1": -1.11, "-1": 3.36}, "formation_energy_with_fermi_level_in_mid_gap_eV": 0.47, "growth_for_these_energies": {"favours_the_defect": "most", "chemical_potentials_from_elements_at_0_K_eV": {"H": -0.71}, "in_equilibrium_with": ["H₂ gas at 1000 K and 1 bar"]}}, "ground_state": {"method": "r²SCAN", "program": "our DFT code", "energy_above_hull_meV_per_atom": 6, "magnetic_order": "none"}, "notes_on_the_results": {"notes": ["Aligned by the mean electrostatic potential, HSE06's valence-band top lies 0.46 eV below r²SCAN's, and its conduction-band bottom 0.25 eV above r²SCAN's, whose gap is 2.45 eV with the supercell's settings. These values leave out spin–orbit coupling, which hardly changes the ground state's gap. Unless it is said below, a deep level stays put while those edges move, so its depth changes by that edge's shift.", "The level (+1/−1) takes more than one electron at once (negative U), and there the charge 0 lies 0.91 eV higher by a hydrogen-like estimate.", "At a charge of +1, it has 1 N at 1.04 Å. At a charge of −1, it has 4 Hf at 2.11 to 2.31 Å, 5 N at 2.36 to 2.45 Å and 1 O at 2.41 Å.", "H₂ is taken as no richer than at 1000 K and 1 bar, and all else is at 0 K. Steam and hydrogen's other gaseous compounds are counted only as solids at 0 K, so in a crystal that hydrogen reduces easily the true formation energy is higher. With the Fermi level less than 1.11 eV above the valence-band top its energy is below zero, so it would form until it had pushed the Fermi level back.", "The remaining notes are on the crystal's structure and ground state.", "The crystal lies 6 meV per atom above another structure of this formula, one from the Materials Project in space group P1 too but with its atoms arranged differently."]}, "run_times": {"this_property": ["Our DFT code, r²SCAN single point (40 atoms, 3×3×3 k-mesh): 17 s on 16 vCPUs (AMD EPYC).", "Our DFT code, HSE06 single point with band energies (40 atoms, 3×3×3 k-mesh, bands at 3 k-points): 11 min on 32 vCPUs (Intel Xeon).", "Our DFT code, r²SCAN single point with band energies (40 atoms, 48 k-points, bands at 4 k-points): 1.7 min on 16 vCPUs (Intel Xeon).", "Our DFT code, r²SCAN DFPT Γ-point phonons, permittivity and Born charges with their ground state (40 atoms, 3×3×3 k-mesh, further k-points of its own for the field's response): 9.5 min on 16 vCPUs (AMD EPYC).", "pydefect, finite-size charge corrections, 14 runs: 2 to 3 s each on 4 vCPUs, summing to 36 s.", "Its runs, timed or not, include those on the perfect crystal, and any on an element, but not those behind its hull of competing phases."]}}